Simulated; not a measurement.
{"formula": "Y2Br5", "space_group": "P2_1/m", "property": "effective masses", "method": {"name": "r²SCAN+rVV10 without spin–orbit coupling or phonons, as the bare bands' conductivity masses, averaged over each edge's carriers at 300 K", "program": "The DFT code and BoltzTraP2 26.3.1", "known_error": "We have no test on magnets or on bands as narrow as its holes', whose masses depend strongly on the functional, and whose real carriers often hop as small polarons."}, "notes": ["A carrier's mass is the harmonic mean over directions.", "The distance to the next band is the least at one k-point, among the states within 0.1 eV of the edge.", "The moments are held in their order, which a real crystal may have lost at 300 K. Another order, even of nearly the same energy, can halve or double a heavy mass.", "Values are capped at 50 mₑ. A heavier mass is only rough, and the interpolation's noise can make it far too light.", "The remaining notes are on the crystal's structure and ground state.", "r²SCAN+rVV10 can choose the wrong magnetic order, or give one to a crystal that really has none."], "caution": "The crystal's structure or ground state is in some doubt; see the notes after the results.", "values": {"electron_mass_mₑ": 1.7, "electron_masses_by_direction_mₑ": {"along b": 0.76, "at 10° from the normal to the bc plane": 2.9, "at 10° from c": 13}, "electron_mass_within_layers_mₑ": 1.3, "electron_density_of_states_mass_mₑ": 2.3, "effective_density_of_conduction_states_at_300_K_per_cm3": 8.5e+19, "distance_to_the_next_conduction_band_of_its_spin_eV": 0.0, "hole_mass_mₑ": 4.0, "hole_masses_by_direction_mₑ": {"along b": 1.4, "along c": "over 50", "along a": "over 50"}, "hole_mass_within_layers_mₑ": 2.7, "hole_density_of_states_mass_mₑ": 8.9, "effective_density_of_valence_states_at_300_K_per_cm3": 6.6e+20, "distance_to_the_next_valence_band_of_its_spin_eV": 0.0}, "structure": {"cell": {"a": 7.918, "b": 3.941, "c": 13.07, "beta": 90.82}, "sites": [["Y", "2e", 0.0848, 0.25, 0.1588], ["Y", "2e", 0.5959, 0.25, 0.6553], ["Br", "2e", 0.1475, 0.25, 0.7784], ["Br", "2e", 0.146, 0.25, 0.3813], ["Br", "2e", 0.4502, 0.25, 0.1845], ["Br", "2e", 0.6409, 0.25, 0.4258], ["Br", "2e", 0.8105, 0.25, 0.9888]], "relaxed_in": "r²SCAN+rVV10", "starting_structure": "a calculated one, made by putting other elements into a structure from the Materials Project or the Crystallography Open Database and relaxing it with the learned potential PET-OMat"}, "ground_state": {"method": "r²SCAN+rVV10", "program": "dft", "energy_above_hull_meV_per_atom": 0, "magnetic_order": "antiferromagnetic", "kind_of_order_is_decided_in_this_method": false}, "notes_on_the_results": {"notes": ["Holes: 1.36 mₑ along b, 66 along c and 510 along a, with a harmonic mean of 3.99. Within the layers the mass runs from 1.36 mₑ along b to 86 along [101], with a harmonic mean of 2.68, or 2.65 with the heavier counted as 50. Their density-of-states mass, with all bands and valleys, is 8.89 mₑ. At the edge's own wavevector, the next band of its spin lies 0.03 eV lower. Among the states within 0.1 eV of the edge, that vertical distance falls to zero.", "The magnetic cell is twice as large as the crystal's primitive cell. That folds the bands, so the next band can be the same one, brought from another wavevector.", "The remaining notes are on the crystal's structure and ground state.", "The magnetic order is undecided, since the lowest states are too close to rank with confidence.", "The gap depends on the order: in r²SCAN+rVV10 and on the same k-points, another state, with a net moment of 1.0 μB per formula unit, has a gap that is 0.21 eV narrower.", "Where a spin is spread over several atoms, as here, the gap in r²SCAN+rVV10 was typically about half of HSE06's in our tests."]}, "run_times": {"this_property": ["r²SCAN+rVV10 single point with band energies, 6 runs (28 atoms, 56 k-points, spin-polarised): from 22 s (bands at 1 k-point) to 3.3 min (bands at 320 k-points) on 16 vCPUs (Intel Xeon), summing to 12 min.", "BoltzTraP2, band interpolation and Boltzmann transport (28 atoms, 12 bands, 404 irreducible k-points): 3 s on 4 vCPUs (AMD EPYC).", "Together these used 3.2 vCPU-hours."]}}